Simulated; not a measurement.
{"series": "Knocking Zn, kicked with any ligands of its own, off bare amorphous InGaZnO₄, along the normal, after a modification (added HF)", "what_changes": "the coverage, and with it the site", "about": "These values are gathered from the members' own records, and the series may have further members that aren't given here. A pair of members is compared in the methods that have both. The methods disagree on it if two put it in opposite orders, each by more than any stated margin, and it's otherwise too close to tell if one is within that margin. Signs are counted likewise. A percentage is null where the mean size is within the margin. Agreement between methods doesn't show that they're right.", "quantities": [{"quantity": "the least kick that takes it off, in eV", "methods_and_checks": ["Molecular dynamics in r²SCAN in VASP, on few k-points, with each threshold found to within 3%. Where surfaces are compared, each has one site, chosen for its few bonds to the host, and beside a foreign atom if any is. It needn't be the easiest site. A group's atoms all get the same velocity, and the threshold for a recoil of just one of them could be quite different. A sample was searched again in other functionals. Three thresholds in r²SCAN were checked against electron-beam damage. A threshold's largest part is the energy to free an atom, which was checked by 24 elements' cohesive energies, without zero-point or spin–orbit terms. In r²SCAN those are a mean of 0.36 eV (6%) off, and the differences between elements 0.51 eV (25%), of which 94% have the right sign. The three thresholds meet the marks that were set beforehand, and those differences miss theirs, of 20%. Neither check has a surface of this sort, so it's unchecked."], "members": [{"member": "none: Zn from atom 72, with 3 bonds to O", "r²SCAN": 11.3}, {"member": "9 in the cell, or 7.7 per nm²: Zn(OH₂) from atom 70, with 4 bonds to F and O", "note": "ZnF₂ leaves. Its own record lists doubts.", "r²SCAN": 7.8}]}, {"quantity": "the frozen removal energy, in eV", "methods_and_checks": ["In VASP, on few k-points. The energy to take the kicked atoms far away with every atom frozen, theirs and the slab's, as single points on the r²SCAN structure. The slab and the free atoms are each neutral, and each the lowest that a few starting spins led to. The other methods start from r²SCAN's electronic states, and only rVV10 has long-range dispersion. Nothing relaxes, so it's more than a desorption energy. It can't be measured."], "members": [{"member": "none: Zn from atom 72, with 3 bonds to O", "r²SCAN": 6.97, "r²SCAN+rVV10": 7.17, "PBEsol": 6.81, "RPBE": 5.42, "HSE06": 6.95}, {"member": "9 in the cell, or 7.7 per nm²: Zn(OH₂) from atom 70, with 4 bonds to F and O", "note": "Its own record lists doubts.", "r²SCAN": 10.57, "r²SCAN+rVV10": 10.9, "PBEsol": 9.79, "RPBE": 8.12, "HSE06": 10.96}], "agreement": {"margin": 0.1, "all methods": {"on_each_member's_sign": {"agree": 2, "disagree": 0}, "on_each_pair's_order": {"agree": 1, "disagree": 0}}, "r²SCAN+rVV10 against r²SCAN": {"on_each_member's_sign": {"agree": 2, "disagree": 0}, "on_each_pair's_order": {"agree": 1, "disagree": 0}, "mean_difference": 0.265, "mean_absolute_difference_as_percent_of_the_mean_size": 3.0, "mean_absolute_difference_in_changes_between_members_as_percent_of_their_mean_size": 3.6}, "PBEsol against r²SCAN": {"on_each_member's_sign": {"agree": 2, "disagree": 0}, "on_each_pair's_order": {"agree": 1, "disagree": 0}, "mean_difference": -0.47, "mean_absolute_difference_as_percent_of_the_mean_size": 5.4, "mean_absolute_difference_in_changes_between_members_as_percent_of_their_mean_size": 17.2}, "RPBE against r²SCAN": {"on_each_member's_sign": {"agree": 2, "disagree": 0}, "on_each_pair's_order": {"agree": 1, "disagree": 0}, "mean_difference": -2.0, "mean_absolute_difference_as_percent_of_the_mean_size": 22.8, "mean_absolute_difference_in_changes_between_members_as_percent_of_their_mean_size": 25.0}, "HSE06 against r²SCAN": {"on_each_member's_sign": {"agree": 2, "disagree": 0}, "on_each_pair's_order": {"agree": 1, "disagree": 0}, "mean_difference": 0.185, "mean_absolute_difference_as_percent_of_the_mean_size": 2.3, "mean_absolute_difference_in_changes_between_members_as_percent_of_their_mean_size": 11.4}}}]}